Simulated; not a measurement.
{"formula": "AuGa2", "space_group": "Fm-3m", "property": "relaxed structure and ground state", "method": {"name": "r²SCAN", "program": "VASP 6.6.1", "in_general": "The crystal is relaxed with density functional theory in VASP, a plane-wave PAW code, using r²SCAN, a meta-GGA functional, with spin. DFT starts from a learned potential's guess (PET-MAD or PET-OMat) where that lies near the starting structure, and from the starting structure too where the guess goes far. A few collinear magnetic orders are tried wherever a moment survives, and the relaxation keeps the starting symmetry unless such an order lowers it. All this is at 0 K, for perfectly ordered crystals, without zero-point energy, spin–orbit coupling, a Hubbard U or long-range dispersion forces. VASP gives the energies, forces and stresses, and our own optimiser moves the atoms and the cell, with the stress corrected for the finite cutoff."}, "values": {"volume_Å3_per_atom": 18.94, "density_g_per_cm3": 9.83, "formation_energy_eV_per_atom": -0.219, "cohesive_energy_eV_per_atom": 3.24, "band_gap_eV": 0.0, "magnetic_order": "none"}, "structure": {"cell": {"a": 6.103}, "sites": [["Au", "4a", 0, 0, 0], ["Ga", "8c", 0.25, 0.25, 0.25]], "relaxed_in": "r²SCAN", "starting_structure": "a measured one from the Crystallography Open Database", "before_relaxation": {"space_group": "Fm-3m", "cell": {"a": 6.063}, "sites": [["Au", "4a", 0, 0, 0], ["Ga", "8c", 0.25, 0.25, 0.25]]}}, "measured": ["Measured at an unlisted temperature: a = 6.063 Å (Wyckoff, Crystal Structures, volume 1, 1963; COD 9009000). The relaxed volume is 2.0% larger."], "notes_on_the_results": {"notes": ["Relaxed AuGa₂: space group Fm-3m, 3 atoms in the primitive cell, 18.94 Å³ per atom, 9.83 g/cm³", "Neighbours: Au has 8 Ga at 2.64 Å [cube]. Ga has 4 Au at 2.64 Å and 6 Ga at 3.05 Å.", "Formation energy: −0.219 eV per atom, from fcc Au (space group Fm-3m) and α-Ga (space group Cmce).", "Magnetism: no moments. No lower state came from starting with parallel spins.", "Band gap (r²SCAN): none, so it is a metal. The density of states at the Fermi level, averaged over about 0.1 eV, is 0.29 per eV per atom."]}, "run_times": {"this_calculation": ["VASP, r²SCAN single point, 3 runs (3 atoms, light settings): from 29 s (432 k-points) to 44 s (5×5×5 k-mesh, spin-polarised) on 4 vCPUs, summing to 1.9 min.", "The learned potential PET-OMat, finite-difference Hessian to precondition DFT's relaxation, 2 runs (3 atoms): 11 to 12 s each on 4 vCPUs (AMD EPYC).", "VASP, r²SCAN relaxation, 2 runs (3 atoms): 46 s (7×7×7 k-mesh, 2 steps) and 2.8 min (12×12×12 k-mesh, 3 steps) on 4 vCPUs (Intel Xeon).", "VASP, r²SCAN single point with band energies (3 atoms, 9×9×9 k-mesh, bands at 72 k-points): 1.7 min on 4 vCPUs (AMD EPYC).", "Together these used 30 vCPU-minutes."]}}